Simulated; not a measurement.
{"molecule": "Al(NMe3)", "what": "How (trimethylamine)aluminium ionises, takes up an electron and breaks into ions, in the gas", "formula": "C3H9AlN", "ligands": {"NMe3": "trimethylamine"}, "about": "Each species is calculated as one molecule in vacuum, in its lowest form found. Molecules are chosen to fill series, and some have never been made.", "series": ["The ions of M(NMe3), in the gas", "The ions of AlL (L neutral), in the gas", "The ions of AlHₙ(NMe3), in the gas", "The ions of AlMeₙ(NMe3), in the gas", "The ions of AlClₙ(NMe3), in the gas", "Ions by the loss of NMe3 from M(NMe3), in the gas", "Ions by the loss of L from AlL (L neutral), in the gas", "Ions by the loss of NMe3 from AlHₙ(NMe3), in the gas", "Ions by the loss of NMe3 from AlMeₙ(NMe3), in the gas", "Ions by the loss of NMe3 from AlClₙ(NMe3), in the gas"], "method": {"program": "PySCF 2.15.1, with density fitting. Our own code converges most of its orbitals, by direct minimisation, moves the atoms, and does some of its sums in a faster order.", "structures": "Relaxed in ωB97X-D3(BJ) and def2-TZVP (def2-SVP on C and H past 12 atoms), with core potentials beyond Kr, and with diffuse s and p functions for an anion. Differences of its forces gave the harmonic vibrations. Hirshfeld's charges and spins rest on spherical, spin-restricted Hartree–Fock atoms in their ground configurations, with fractional fillings.", "search": "A neutral's shapes, conformers and spins were searched with the learned potential OrbMol-v2, and then with DFT. Each ion was relaxed in its likely spins, first in def2-SVP, from the neutral's structure, from forms that the potential proposed and, with up to 8 atoms, from stretched and bent ones. It's the lowest form that any start reached, even if its bonds changed. Other isomers weren't searched for, and may lie lower.", "energies": "Differences of single points on those structures, with all electrons and scalar relativity (X2C), in x2c-TZVPPall with diffuse s, p and d functions (on H, x2c-TZVPall with a diffuse s). Each electronic state is the lowest found in ωB97X-D3(BJ), and the other methods start from it. Open shells are unrestricted, and so is a singlet where that was found to lower it. The main method is ωB97M-V, whose VV10 term is added after convergence, and B2GP-PLYP is a double hybrid. Each species has the spin that is lowest in ωB97M-V, unless all three other functionals put another lower. PBE0, and r²SCAN more so, tend to spread a hole or an extra electron too widely, which makes such ions too stable. An anion counts only if it holds its electron, in ωB97M-V and at its own structure, since the energy of one that doesn't depends on the basis.", "CCSD(T)": "On BHandHLYP's determinant of the same state, in x2c-QZVPPall with diffuse s to f functions (on H, x2c-TZVPPall with diffuse s and p). The empty orbitals are cut to the natural ones with fillings over about 10⁻⁴, and MP2 adds the rest. The valence is correlated, with the outer core of groups 1 to 12 and the filled d shell of groups 13 and 14. It isn't extrapolated to a complete basis.", "shared_terms": "Every method's value includes the same spin–orbit shift, from two-component X2C with Boettger's screening, in a split-valence basis, with 30% exact and 70% non-collinear Slater exchange, whose spin part is scaled where a transition metal's spin would otherwise change. In tests that scaling itself lowered a state by up to 0.14 eV (2% of an ionisation energy), and which states had it isn't recorded. The shift can also miss much of a degenerate level's lowering, which matters most in small radicals of heavy metals. Adiabatic values and thresholds are for 0 K, with the same unscaled zero-point energies. Vertical ones have none. An affinity is positive where the anion lies below the neutral.", "neutrals_whose_search_was_refined_in_PBE0-D3(BJ)_in_dft": ["NMe3"]}, "checks_against_measurements": ["On 58 measured vertical ionisation energies of main-group molecules (all closed-shell, and mostly halides, hydrides and organics), ωB97M-V is off by a mean of 0.14 eV (1.3%), which passes the limit of 3% that was set beforehand, as do its trends. It had no case like this one, so this counts as unchecked.", "On 34 measured adiabatic ionisation energies of main-group molecules (mostly small hydrides, halides and alkyls, and none of Ga, In, Sn or Zn), ωB97M-V is off by a mean of 0.16 eV (1.6%), which passes the limit of 3% that was set beforehand, as do its trends. It had no case like this one, so this counts as unchecked.", "On 16 measured thresholds of dissociative ionisation (of halomethanes, three hydrides and three carbonyls), ωB97M-V is off by a mean of 0.25 eV (2.1%), which passes the limit of 3% that was set beforehand, as do its trends. It had no case like this one, so this counts as unchecked.", "Vertical affinities and the other thresholds have no check of their own."], "check_of_the_search": "120 of these molecules, of up to 25 atoms, were drawn at random and calculated again from other starts, with twice the search. Of 63 main-group ones, 59 kept their ionisation energies and adiabatic affinity within 0.05 eV (about 0.5% of an ionisation energy), and in 1 a value changed by over 0.2 eV or only one search found the ion. Of 57 with a transition metal, 54 kept their ionisation energies and adiabatic affinity within 0.05 eV (about 0.5% of an ionisation energy), and in none a value changed by over 0.2 eV or only one search found the ion.", "check_in_a_second_code": "Psi4 1.11 repeated ωB97M-V's single points for 56 small molecules drawn at random, from its own first guess and with no search for the electronic state. Of 99 adiabatic ionisation energies and affinities, 88 agree within 0.02 eV (about 0.2% of an ionisation energy, or 1% of an affinity), and 9 differ by over 0.1 eV. In 8 of those Psi4's total energies are the higher, as they would be if it stopped in a higher state. The median difference is 0.3 meV. ", "doubts": ["Some of these results are doubtful; see the notes after them."], "ionisation": {"vertical_ionisation_energy": {"eV": {"ωB97M-V": 4.44, "PBE0-D3(BJ)": 4.79, "r²SCAN-D4": 4.87, "B2GP-PLYP-D3(BJ)": 4.59, "CCSD(T)": 4.7}, "agreement": "They agree on its sign, and span 0.43 eV (10% of ωB97M-V's).", "of_which_eV": {"spin–orbit": 0.0}}, "adiabatic_ionisation_energy": {"eV": {"ωB97M-V": 4.39, "PBE0-D3(BJ)": 4.74, "r²SCAN-D4": 4.8, "B2GP-PLYP-D3(BJ)": 4.54, "CCSD(T)": 4.63}, "agreement": "They agree on its sign, and span 0.41 eV (9% of ωB97M-V's).", "of_which_eV": {"zero-point": 0.01, "spin–orbit": 0.0}}, "the_ion's_relaxation_from_the_neutral's_structure_in_ωB97M-V_eV": -0.05, "the_orbital_that_is_emptied_in_ωB97M-V": {"percent_on": {"Al 3p": 93, "beyond the free atoms' filled and partly filled shells": 5}, "rms_radius_Å": 2.2, "without_that_electron_it_is_a": "singlet"}}, "attachment": {"notes": ["At the neutral's structure, Al(NMe3)⁻ isn't bound in these calculations, so no vertical affinity is given.", "The lowest form found of Al(NMe3)⁻ doesn't hold its electron in ωB97M-V.", "With its dipole of 4.9 D in ωB97M-V, the neutral may hold an electron very weakly at its own structure, farther out than these bases reach."]}, "breaking": {"a_threshold_is": "The least energy that an electron has to bring, for two parts at rest in their lowest forms. An ion can appear later than that, since no barrier or rate of breaking is calculated, and attachment happens only at the molecule's resonances, which aren't calculated either. A negative threshold means that the step gives out energy. To break a bond into neutrals or an ion pair, an electron usually has to excite the molecule first, which can take several eV more than the energy given. Only the breaks that are listed were calculated, and another, such as one within a ligand or the loss of H2 or HX, may need less.", "breaks": [{"parts": [{"species": "Al", "name": "aluminium atom", "spins": {"Al": "doublet", "Al⁺": "singlet", "Al⁻": "triplet"}, "in_ωB97M-V_eV": {"adiabatic ionisation energy": 5.66, "adiabatic electron affinity": 0.32}}, {"species": "NMe3", "name": "trimethylamine", "spins": {"NMe3": "singlet", "NMe3⁺": "doublet"}, "in_ωB97M-V_eV": {"adiabatic ionisation energy": 7.72}, "notes": ["No form of NMe3⁻ was found that holds its electron and lies less than 1 eV above NMe3, in ωB97X-D3(BJ) and without zero-point energy."]}], "thresholds": [{"bond dissociation energy at 0 K": "Al(NMe3) → Al + NMe3", "eV": {"ωB97M-V": 0.57, "PBE0-D3(BJ)": 0.71, "r²SCAN-D4": 0.7, "B2GP-PLYP-D3(BJ)": 0.65, "CCSD(T)": 0.66}, "agreement": "They agree on its sign, and span 0.14 eV (25% of ωB97M-V's).", "of_which_eV": {"zero-point": -0.05, "spin–orbit": -0.01}}, {"dissociative ionisation": "e⁻ + Al(NMe3) → Al⁺ + NMe3 + 2 e⁻", "eV": {"ωB97M-V": 6.22, "PBE0-D3(BJ)": 6.8, "r²SCAN-D4": 6.86, "B2GP-PLYP-D3(BJ)": 6.53, "CCSD(T)": 6.63}, "agreement": "They agree on its sign, and span 0.64 eV (10% of ωB97M-V's).", "of_which_eV": {"zero-point": -0.05, "spin–orbit": 0.0}, "dissociation_energy_of_Al(NMe3)⁺_into_these_in_ωB97M-V_eV": 1.83}, {"dissociative ionisation": "e⁻ + Al(NMe3) → Al + NMe3⁺ + 2 e⁻", "eV": {"ωB97M-V": 8.29, "PBE0-D3(BJ)": 8.27, "r²SCAN-D4": 8.16, "B2GP-PLYP-D3(BJ)": 8.35, "CCSD(T)": 8.48}, "agreement": "They agree on its sign, and span 0.32 eV (4% of ωB97M-V's).", "of_which_eV": {"zero-point": -0.09, "spin–orbit": -0.01}, "dissociation_energy_of_Al(NMe3)⁺_into_these_in_ωB97M-V_eV": 3.9}, {"dissociative attachment": "e⁻ + Al(NMe3) → Al⁻ + NMe3", "eV": {"ωB97M-V": 0.24, "PBE0-D3(BJ)": 0.21, "r²SCAN-D4": 0.11, "B2GP-PLYP-D3(BJ)": 0.34, "CCSD(T)": 0.23}, "agreement": "They agree on its sign, and span 0.23 eV (96% of ωB97M-V's).", "of_which_eV": {"zero-point": -0.05, "spin–orbit": 0.0}}, {"ion pair": "e⁻ + Al(NMe3) → Al⁻ + NMe3⁺ + e⁻", "eV": {"ωB97M-V": 7.97, "PBE0-D3(BJ)": 7.77, "r²SCAN-D4": 7.57, "B2GP-PLYP-D3(BJ)": 8.05, "CCSD(T)": 8.04}, "agreement": "They agree on its sign, and span 0.48 eV (6% of ωB97M-V's).", "of_which_eV": {"zero-point": -0.09, "spin–orbit": 0.0}}]}], "notes": ["In ωB97M-V the lowest dissociative ionisation here is e⁻ + Al(NMe3) → Al⁺ + NMe3 + 2 e⁻, at 6.22 eV. It's the lowest in the other methods too."]}, "structures": [{"species": "Al(NMe3)", "spin": "doublet", "⟨S²⟩_in_ωB97M-V": 0.75, "spins_relaxed": ["doublet", "quartet"], "starts_relaxed": {"by the learned potential": 66, "by DFT": 2}, "in_ωB97X-D3(BJ)": {"parts": [{"part": "Al", "count": 1, "Hirshfeld_charge_e": -0.21, "Hirshfeld_spin": 0.85}, {"part": "NMe3", "count": 1, "distances_Å": {"Al–N": 2.23}, "Hirshfeld_charge_e": 0.21, "Hirshfeld_spin": 0.14}], "zero_point_energy_eV": 3.343, "atoms_Å": "Al 0.000 0.000 0.000; C 2.844 -0.556 -1.019; N 2.174 0.457 -0.193; C 2.373 1.802 -0.747; C 2.639 0.390 1.197; H 2.428 -0.530 -2.036; H 3.934 -0.372 -1.071; H 2.654 -1.552 -0.597; H 1.954 1.844 -1.763; H 1.839 2.533 -0.127; H 3.448 2.061 -0.791; H 2.437 -0.615 1.599; H 2.088 1.128 1.799; H 3.721 0.598 1.273"}}, {"species": "Al(NMe3)⁺", "spin": "singlet", "starts_relaxed": {"by the learned potential": 14, "by DFT": 2}, "in_ωB97X-D3(BJ)": {"parts": [{"part": "Al", "count": 1, "Hirshfeld_charge_e": 0.51}, {"part": "NMe3", "count": 1, "distances_Å": {"Al–N": 2.071}, "Hirshfeld_charge_e": 0.49}], "zero_point_energy_eV": 3.354, "atoms_Å": "Al 0.000 0.000 0.000; C 2.692 -0.621 -0.867; N 2.031 0.405 -0.024; C 2.221 1.762 -0.591; C 2.526 0.341 1.373; H 2.287 -0.578 -1.890; H 3.778 -0.445 -0.909; H 2.511 -1.622 -0.447; H 1.817 1.796 -1.615; H 1.696 2.502 0.031; H 3.291 2.021 -0.624; H 2.346 -0.663 1.786; H 1.999 1.086 1.989; H 3.606 0.551 1.410"}}], "notes_on_the_results": {"doubts": ["ωB97M-V is 0.40 eV from CCSD(T) for e⁻ + Al(NMe3) → Al⁺ + NMe3 + 2 e⁻, so the main value is unsure."]}, "run_times": ["search over shapes, conformers and spins, with the learned potential OrbMol-v2 (14 atoms): 31 s on 4 vCPUs (Intel Xeon).", "ωB97X-D3(BJ) relaxations of a neutral species, with its vibrations, and its single points in four functionals and with spin–orbit coupling, and its ions at that structure, its Hartree–Fock orbitals and its dipole in small fields, in PySCF, 3 runs (1 to 14 atoms): 32 to 637 s each on 4 vCPUs (AMD EPYC, Intel Xeon).", "CCSD(T) in a quadruple-zeta basis, in PySCF, 5 runs (13 to 14 atoms): 116 to 440 s each on 8 vCPUs (AMD EPYC, Intel Xeon).", "search over the ions' shapes, conformers and spins, with the learned potential OrbMol-v2, 2 runs (13 to 14 atoms): 27 to 41 s each on 4 vCPUs (AMD EPYC, Intel Xeon).", "ωB97X-D3(BJ) relaxations of a cation, with its vibrations, and its single points in four functionals and with spin–orbit coupling, in PySCF, 3 runs (1 to 14 atoms): 9 to 327 s each on 4 vCPUs (AMD EPYC).", "ωB97X-D3(BJ) relaxations of an anion, in PySCF, 2 runs (13 to 14 atoms): 129 to 683 s each on 4 vCPUs (AMD EPYC, Intel Xeon).", "CCSD(T) in a quadruple-zeta basis, in PySCF, 3 runs (1 atoms): 8 to 24 s each on 4 vCPUs (AMD EPYC).", "ωB97X-D3(BJ) relaxations of an anion, with its vibrations, and its single points in four functionals and with spin–orbit coupling, in PySCF (1 atoms): 21 s on 4 vCPUs (AMD EPYC)."]}